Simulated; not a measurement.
{"subject": "Diffusion of O along the coincidence interface of Cu(111) with W(110)", "series": ["Solutes and the host's own atoms diffusing along the coincidence interface of Cu(111) with W(110), in which the moving element changes", "Diffusion of O along interfaces of Cu (fcc), in which the liner or cap changes"], "method": "Plane-wave PAW r²SCAN, at a cutoff of 540 eV, with no spin–orbit coupling, zero-point energy, tunnelling or entropy. The periodic cell has 184 sites and one defect, 8.8 Å from its images. Its size is fixed, as are the atoms at its second interface, 12.6 Å away through the Cu and 9.0 Å on the other side. The perfect crystal's cell has 108 sites, and meshes that are about as dense. A learned potential proposed the defect's forms and the hops between them, some of several atoms at once, from 4.5 Å into the Cu, where heights are negative, to 1.0 Å beyond the interface. The guest wasn't tried on the sites of the W or inside that, where it may lie lower. An optimiser of ours then relaxed on r²SCAN's forces the forms that might be lowest, and the forms and saddles of the lowest routes, aiming at 0.03 eV/Å, on 3 k-points and with a Gaussian smearing of 0.25 eV. Those runs had no spin. Hops in which atoms pass from site to site in a ring round the cell were left out. Each relaxed hop was traced from end to end, in steps that move no atom by more than about 1 Å, so a short one may have no points but its ends and its top. No frequencies were calculated. Each energy is a single point on 24 k-points, with a search for lower electronic states, extrapolated from a smearing of 0.15 eV. There the program solves a few k-points and interpolates to the rest, and the search's trials take a coarser mesh. The other methods are such single points on r²SCAN's deciding structures, on 24 k-points, scaled to their own volume of Cu: PBEsol (510 eV, lengths × 0.9964) and RPBE (510 eV, lengths × 1.0269). Lengths, charges and moments are r²SCAN's. A route is a chain of hops that carries O on without end, at least partly along the named direction, and its migration barrier is its highest point over that defect's lowest form. Each activation energy counts from the lowest state in its own cell, so where the interface binds the mover it can have a higher one than the crystal and still carry more. An activation energy adds the cost of forming that defect from the lowest state of O in the same cell, with the host's atoms taken from or given to the perfect crystal. O was made to travel only as an interstitial.", "known_errors": "In random cases without a gap, a second search, twice as hard and on another potential, changed the easiest direction's value by 0.03 eV on average (2% of the mean value), and by over 0.1 eV in 4 of 32, and the other direction's by 0.02 eV on average (1% of the mean value), and by over 0.1 eV in 3 of 32. In tests, mostly of metals' grain boundaries, a new search in a cell of about twice the area changed the easiest direction's value by 0.15 eV on average (8% of the mean value), and by over 0.1 eV in 7 of 12, and the other direction's by 0.13 eV on average (6% of the mean value), and by over 0.1 eV in 3 of 11. One ordered boundary or interface at 0 K isn't a real one, which is more disordered and has many routes.", "lab_check": "This sort missed its lab check, of activation energies along wires' interfaces. Differences between liners or caps were off by 0.39 eV, or 128% of their measured size. Real liners and caps are often amorphous, and ours are crystals.", "clean_interface": {"method": "r²SCAN", "surface_cells_of_wire_and_partner": [10, 8], "angle_between_their_shortest_lattice_vectors_deg": 5.3, "wire_strain_percent": 0, "partner_principal_strains_percent": [-0.3, -2.3], "wire_thickness_A": 12.6, "partner_thickness_A": 9.0, "wire_atoms_in_a_full_layer": 20, "wire_atoms_added_at_the_interface": 0, "wires_outer_layers": [{"atoms": 20, "spacing_from_the_partners_first_layer_A": 2.25}], "pairs_across_the_interface": {"Cu-W": {"shortest_A": 2.62, "within_3.53_A": {"pairs_per_nm2": 57.8, "mean_A": 2.87}}}, "work_of_separation_J_m2": 3.78, "work_of_parting_one_layer_within_the_wire_J_m2": 3.18, "found_by": "learned potentials' searches over translations and the number of the wire's atoms, with the lowest forms relaxed in r²SCAN. The orientation and termination were chosen, and the interface was kept sharp."}, "in_the_perfect_crystal": [{"defect": "O on a site", "searched": {"PET-MAD": {"starts": 5, "forms": 1}, "r²SCAN": {"forms": 1}}, "forms": [{"form": "A", "O": {"neighbours_A": {"Cu": [2.0, 2.0, 2.0, 2.0]}, "next_atom_beyond_those_A": 2.66, "Voronoi_volume_A3": 10.8, "from_the_nearest_Cu_site_A": 0.98, "Bader_charge_e": -1.06}, "over_the_lowest_form_eV": {"r²SCAN": 0.0}}], "lowest_form_over_the_lowest_state_of_O_here_eV": {"r²SCAN": 0.28, "PBEsol": 0.25, "RPBE": 0.21}}, {"defect": "O as an interstitial", "searched": {"PET-MAD": {"starts": 23, "forms": 2, "paths": 8}, "r²SCAN": {"forms": 2, "paths": 1}}, "forms": [{"form": "A", "O": {"neighbours_A": {"Cu": [1.96, 1.96, 1.96, 1.97, 1.97, 1.97]}, "next_atom_beyond_those_A": 3.13, "Voronoi_volume_A3": 7.6, "Bader_charge_e": -1.17}, "over_the_lowest_form_eV": {"r²SCAN": 0.0}}, {"form": "B", "O": {"neighbours_A": {"Cu": [1.85, 1.85, 1.85, 1.85]}, "next_atom_beyond_those_A": 2.99, "Voronoi_volume_A3": 9.1, "Bader_charge_e": -1.09}, "over_the_lowest_form_eV": {"r²SCAN": 0.46}}], "lowest_form_over_the_lowest_state_of_O_here_eV": {"r²SCAN": 0.0, "PBEsol": 0.0, "RPBE": 0.0}, "main_hops": [{"hop": 1, "between_forms": ["A", "B"], "atoms_that_move_A": [["O", 1.54]], "O_at_the_top": {"neighbours_A": {"Cu": [1.84, 1.84, 1.85, 2.1]}, "next_atom_beyond_those_A": 2.49, "Voronoi_volume_A3": 8.6, "Bader_charge_e": -1.1}, "top_over_its_two_ends_eV": {"r²SCAN": [0.59, 0.14]}, "top_over_the_lowest_form_eV": {"r²SCAN": 0.59}}], "lowest_route_in_any_direction": {"hops_in_a_repeat": 2, "repeat_A": 2.53, "highest_hop": 1, "migration_barrier_eV": {"r²SCAN": 0.59, "PBEsol": 0.57, "RPBE": 0.47}}}], "at_the_interface": [{"defect": "O on a site", "searched": {"PET-MAD": {"starts": 26, "forms": 11}, "r²SCAN": {"forms": 5}}, "forms": [{"form": "A", "O": {"height_A": -0.1, "neighbours_A": {"W": [2.0, 2.08, 2.14], "Cu": [2.1, 2.29]}, "next_atom_beyond_those_A": 3.01, "Voronoi_volume_A3": 11.6, "from_the_nearest_Cu_site_A": 1.36, "Bader_charge_e": -1.19}, "over_the_lowest_form_eV": {"r²SCAN": 0.0}}], "lowest_form_over_the_lowest_state_of_O_here_eV": {"r²SCAN": 0.0, "PBEsol": 0.0, "RPBE": 0.0}}, {"defect": "O as an interstitial", "searched": {"PET-MAD": {"starts": 102, "forms": 33, "paths": 483}, "r²SCAN": {"forms": 9, "paths": 14, "further_tops_looked_at": 2}}, "forms": [{"form": "A", "O": {"height_A": 0.02, "neighbours_A": {"Cu": [1.97, 2.11, 2.19], "W": [2.0, 2.08, 2.1]}, "next_atom_beyond_those_A": 3.05, "Voronoi_volume_A3": 9.0, "Bader_charge_e": -1.26}, "over_the_lowest_form_eV": {"r²SCAN": 0.0}}, {"form": "B", "O": {"height_A": 0.02, "neighbours_A": {"Cu": [1.97, 2.07, 2.15], "W": [2.01, 2.08, 2.1]}, "next_atom_beyond_those_A": 3.07, "Voronoi_volume_A3": 8.8, "Bader_charge_e": -1.26}, "over_the_lowest_form_eV": {"r²SCAN": 0.01}}, {"form": "C", "O": {"height_A": 0.06, "neighbours_A": {"Cu": [1.91, 2.2, 2.27], "W": [2.0, 2.06, 2.09]}, "next_atom_beyond_those_A": 3.07, "Voronoi_volume_A3": 9.1, "Bader_charge_e": -1.25}, "over_the_lowest_form_eV": {"r²SCAN": 0.01}}, {"form": "D", "O": {"height_A": 0.07, "neighbours_A": {"Cu": [1.91, 2.23, 2.31], "W": [1.99, 2.06, 2.08]}, "next_atom_beyond_those_A": 3.06, "Voronoi_volume_A3": 9.3, "Bader_charge_e": -1.25}, "over_the_lowest_form_eV": {"r²SCAN": 0.03}}, {"form": "E", "O": {"height_A": 0.11, "neighbours_A": {"Cu": [1.88, 2.3, 2.52], "W": [1.99, 2.05, 2.06]}, "next_atom_beyond_those_A": 2.98, "Voronoi_volume_A3": 9.6, "Bader_charge_e": -1.24}, "over_the_lowest_form_eV": {"r²SCAN": 0.04}}, {"form": "F", "O": {"height_A": 0.16, "neighbours_A": {"Cu": [1.86], "W": [1.97, 2.04, 2.04]}, "next_atom_beyond_those_A": 2.51, "Voronoi_volume_A3": 10.0, "Bader_charge_e": -1.23}, "over_the_lowest_form_eV": {"r²SCAN": 0.1}}, {"form": "G", "O": {"height_A": 0.2, "neighbours_A": {"Cu": [1.86], "W": [1.97, 2.03, 2.03]}, "next_atom_beyond_those_A": 2.49, "Voronoi_volume_A3": 9.9, "Bader_charge_e": -1.23}, "over_the_lowest_form_eV": {"r²SCAN": 0.21}}], "lowest_form_over_the_lowest_state_of_O_here_eV": {"r²SCAN": 0.24, "PBEsol": 0.2, "RPBE": 0.15}, "main_hops": [{"hop": 1, "between_forms": ["F", "A"], "atoms_that_move_A": [["O", 1.31]], "O_at_the_top": {"height_A": 0.2, "neighbours_A": {"Cu": [2.0, 2.13, 2.5], "W": [2.02, 2.04, 2.3, 2.43]}, "next_atom_beyond_those_A": 2.97, "Voronoi_volume_A3": 9.5, "Bader_charge_e": -1.25}, "top_over_its_two_ends_eV": {"r²SCAN": [0.06, 0.17]}, "top_over_the_lowest_form_eV": {"r²SCAN": 0.17}}, {"hop": 2, "between_forms": ["D", "F"], "atoms_that_move_A": [["O", 1.78]], "O_at_the_top": {"height_A": -0.17, "neighbours_A": {"Cu": [1.9, 2.0], "W": [1.98, 2.0]}, "next_atom_beyond_those_A": 2.42, "Voronoi_volume_A3": 9.5, "Bader_charge_e": -1.2}, "top_over_its_two_ends_eV": {"r²SCAN": [0.52, 0.45]}, "top_over_the_lowest_form_eV": {"r²SCAN": 0.55}}, {"hop": 3, "between_forms": ["B", "C"], "atoms_that_move_A": [["O", 2.7]], "O_at_the_top": {"height_A": -0.11, "neighbours_A": {"Cu": [1.88, 2.02], "W": [1.97, 1.98]}, "next_atom_beyond_those_A": 2.44, "Voronoi_volume_A3": 9.5, "Bader_charge_e": -1.21}, "top_over_its_two_ends_eV": {"r²SCAN": [0.61, 0.6]}, "top_over_the_lowest_form_eV": {"r²SCAN": 0.62}}, {"hop": 4, "between_forms": ["A", "F"], "atoms_that_move_A": [["O", 1.8]], "O_at_the_top": {"height_A": -0.12, "neighbours_A": {"Cu": [1.87, 2.14], "W": [1.97, 1.98]}, "next_atom_beyond_those_A": 2.5, "Voronoi_volume_A3": 9.8, "Bader_charge_e": -1.2}, "top_over_its_two_ends_eV": {"r²SCAN": [0.81, 0.7]}, "top_over_the_lowest_form_eV": {"r²SCAN": 0.81}}, {"hop": 5, "between_forms": ["A", "F"], "atoms_that_move_A": [["O", 1.8]], "O_at_the_top": {"height_A": -0.13, "neighbours_A": {"Cu": [1.87, 2.12], "W": [1.97, 1.98]}, "next_atom_beyond_those_A": 2.49, "Voronoi_volume_A3": 9.8, "Bader_charge_e": -1.2}, "top_over_its_two_ends_eV": {"r²SCAN": [0.81, 0.71]}, "top_over_the_lowest_form_eV": {"r²SCAN": 0.81}}, {"hop": 6, "between_forms": ["G", "B"], "atoms_that_move_A": [["O", 1.83]], "O_at_the_top": {"height_A": -0.06, "neighbours_A": {"Cu": [1.86, 2.13], "W": [1.96, 1.97]}, "next_atom_beyond_those_A": 2.52, "Voronoi_volume_A3": 9.7, "Bader_charge_e": -1.2}, "top_over_its_two_ends_eV": {"r²SCAN": [0.69, 0.89]}, "top_over_the_lowest_form_eV": {"r²SCAN": 0.9}}], "lowest_route_along_[-101]": {"hops_in_a_repeat": 14, "repeat_A": {"[-101]": 12.64, "[1-21]": 4.38}, "highest_hop": 6, "migration_barrier_eV": {"r²SCAN": 0.9, "PBEsol": 0.89, "RPBE": 0.65}}, "lowest_route_along_[1-21]": {"hops_in_a_repeat": 4, "repeat_A": {"[-101]": 0.0, "[1-21]": 4.38}, "highest_hop": 4, "migration_barrier_eV": {"r²SCAN": 0.81, "PBEsol": 0.8, "RPBE": 0.59}}}], "result": {"in the perfect crystal": {"carried_in_r²SCAN_by": "O as an interstitial", "activation_energy_eV": {"r²SCAN": 0.59, "PBEsol": 0.57, "RPBE": 0.47}}, "along [-101]": {"carried_in_r²SCAN_by": "O as an interstitial", "activation_energy_eV": {"r²SCAN": 1.14, "PBEsol": 1.09, "RPBE": 0.8}}, "along [1-21]": {"carried_in_r²SCAN_by": "O as an interstitial", "activation_energy_eV": {"r²SCAN": 1.05, "PBEsol": 1.0, "RPBE": 0.75}}, "segregation_energy_eV_negative_if_bound": {"r²SCAN": -1.52, "PBEsol": -1.57, "RPBE": -1.57}, "easiest_top_over_the_lowest_state_in_the_perfect_crystal_eV": {"r²SCAN": -0.47, "PBEsol": -0.57, "RPBE": -0.82}, "easiest_direction_less_the_perfect_crystal_eV": {"r²SCAN": 0.45, "PBEsol": 0.42, "RPBE": 0.28}, "agreement": "The methods agree on the sign. In r²SCAN, PBEsol and RPBE the activation energy is higher along the interface. They span 0.17 eV, or 38% of the largest.", "with_the_segregation_energy_counted": {"about": "That difference plus the segregation energy is the change in the activation energy of the flux of O, while it's dilute and in equilibrium with the perfect crystal. A strongly bound one soon fills its sites, and then gains less.", "easiest_direction_less_the_perfect_crystal_eV": {"r²SCAN": -1.07, "PBEsol": -1.14, "RPBE": -1.28}, "agreement": "The methods agree on the sign. In r²SCAN, PBEsol and RPBE that flux has a lower activation energy along the interface. They span 0.21 eV, or 16% of the largest."}, "log10_rates": {"about": "The common logarithm of (kT/h) exp(−E/kT), per second, with that activation energy as E. The prefactor is assumed, and entropies and correlation are left out, so it may be off by a few powers of ten.", "at_100_C": {"easiest direction": {"r²SCAN": -1.3, "PBEsol": -0.6, "RPBE": 2.8, "spread": 4.1}, "perfect crystal": {"r²SCAN": 4.9, "PBEsol": 5.2, "RPBE": 6.5, "spread": 1.6}}, "at_400_C": {"easiest direction": {"r²SCAN": 5.3, "PBEsol": 5.7, "RPBE": 7.5, "spread": 2.2}, "perfect crystal": {"r²SCAN": 8.7, "PBEsol": 8.9, "RPBE": 9.6, "spread": 0.9}}}}, "structures": {"of": "O as an interstitial, at the interface, relaxed in r²SCAN", "cell_A": [[0.0, 8.7579, 0.0], [-12.641, 0.0, 0.0], [0.0, 0.7303, 21.6054]], "interface_at_z_A": 10.8, "symbols": "Cu Cu Cu Cu Cu Cu Cu Cu Cu Cu W W W W W W W W Cu Cu Cu Cu Cu Cu Cu Cu Cu Cu W W W W W W W W Cu Cu Cu Cu Cu Cu Cu Cu Cu Cu Cu Cu Cu Cu Cu Cu Cu Cu Cu Cu Cu Cu Cu Cu Cu Cu Cu Cu Cu Cu Cu Cu Cu Cu Cu Cu Cu Cu Cu Cu Cu Cu Cu Cu Cu Cu Cu Cu Cu Cu W W W W W W W W W W W W W W W W W W W W W W W W Cu Cu Cu Cu Cu Cu Cu Cu Cu Cu Cu Cu Cu Cu Cu Cu Cu Cu Cu Cu Cu Cu Cu Cu Cu Cu Cu Cu Cu Cu Cu Cu Cu Cu Cu Cu Cu Cu Cu Cu Cu Cu Cu Cu Cu Cu Cu Cu Cu Cu W W W W W W W W W W W W W W W W W W W W W W W W O", "lowest_form_A": [[-3.97, 3.23, 20.98], [-5.22, 1.21, 20.97], [-1.44, 2.96, 20.85], [-2.72, 0.88, 20.92], [-11.51, 3.06, 20.92], [-0.15, 0.77, 20.85], [-9.02, 3.4, 20.97], [-10.26, 1.04, 20.98], [-6.48, 3.5, 20.92], [-7.76, 1.31, 20.92], [-3.16, 2.19, 18.68], [-1.58, 4.4, 18.65], [-0.01, 2.21, 18.65], [-11.07, 4.38, 18.68], [-9.49, 2.15, 18.69], [-7.91, 4.32, 18.69], [-6.33, 2.13, 18.69], [-4.74, 4.34, 18.69], [-3.97, 7.61, 20.98], [-5.22, 5.59, 20.97], [-1.44, 7.33, 20.85], [-2.72, 5.25, 20.92], [-11.51, 7.44, 20.92], [-0.15, 5.14, 20.85], [-9.02, 7.78, 20.97], [-10.26, 5.42, 20.98], [-6.48, 7.88, 20.92], [-7.76, 5.69, 20.92], [-3.16, 6.56, 18.68], [-1.58, 8.78, 18.65], [-0.01, 6.59, 18.65], [-11.07, 8.76, 18.68], [-9.49, 6.53, 18.69], [-7.91, 8.7, 18.69], [-6.33, 6.51, 18.69], [-4.74, 8.72, 18.69], [-2.71, 1.74, 1.37], [-3.99, 4.0, 1.41], [-0.16, 1.71, 1.34], [-1.43, 3.9, 1.33], [-10.24, 1.81, 1.41], [-11.52, 3.94, 1.37], [-7.74, 1.9, 1.44], [-8.98, 4.06, 1.44], [-5.25, 1.87, 1.44], [-6.5, 4.09, 1.43], [-7.74, 3.32, 3.51], [-9.0, 1.12, 3.5], [-5.23, 3.3, 3.49], [-6.48, 1.13, 3.51], [-2.69, 3.25, 3.41], [-3.96, 1.08, 3.46], [-0.16, 3.23, 3.39], [-1.42, 1.04, 3.39], [-10.26, 3.28, 3.46], [-11.53, 1.06, 3.42], [-6.47, 2.6, 5.58], [-7.74, 0.41, 5.58], [-3.94, 2.54, 5.49], [-5.21, 0.39, 5.56], [-1.41, 2.5, 5.44], [-2.68, 0.32, 5.47], [-11.54, 2.52, 5.48], [-0.16, 0.31, 5.46], [-9.0, 2.58, 5.56], [-10.27, 0.36, 5.52], [-5.19, 1.89, 7.62], [-6.48, 4.12, 7.64], [-2.65, 1.74, 7.49], [-3.96, 4.04, 7.5], [-0.16, 1.72, 7.52], [-1.4, 3.93, 7.48], [-10.29, 1.82, 7.57], [-11.53, 3.97, 7.51], [-7.74, 1.92, 7.65], [-9.01, 4.08, 7.61], [-3.93, 1.1, 9.63], [-5.21, 3.48, 9.68], [-1.4, 0.86, 9.67], [-2.81, 3.17, 9.4], [-11.5, 0.94, 9.65], [-0.02, 3.05, 9.53], [-9.01, 1.27, 9.68], [-10.24, 3.31, 9.62], [-6.46, 1.38, 9.75], [-7.74, 3.58, 9.75], [-11.04, 2.19, 11.92], [-9.47, 4.36, 11.94], [-7.89, 2.13, 11.95], [-6.32, 4.33, 11.96], [-4.75, 2.16, 11.94], [-3.19, 4.38, 11.94], [-1.58, 2.11, 12.05], [0.04, 4.41, 11.94], [0.01, 2.18, 14.18], [-11.05, 4.37, 14.18], [-9.48, 2.16, 14.18], [-7.9, 4.34, 14.19], [-6.32, 2.15, 14.19], [-4.74, 4.35, 14.18], [-3.17, 2.17, 14.19], [-1.58, 4.38, 14.17], [-1.58, 2.19, 16.43], [0.0, 4.38, 16.42], [-11.06, 2.17, 16.44], [-9.48, 4.35, 16.44], [-7.9, 2.15, 16.45], [-6.32, 4.34, 16.45], [-4.75, 2.16, 16.45], [-3.17, 4.37, 16.44], [-2.71, 6.12, 1.37], [-3.99, 8.38, 1.41], [-0.16, 6.09, 1.34], [-1.43, 8.28, 1.34], [-10.24, 6.19, 1.41], [-11.52, 8.32, 1.37], [-7.74, 6.28, 1.43], [-8.98, 8.44, 1.44], [-5.25, 6.25, 1.43], [-6.5, 8.47, 1.43], [-7.74, 7.7, 3.51], [-9.0, 5.5, 3.49], [-5.23, 7.69, 3.49], [-6.49, 5.51, 3.5], [-2.69, 7.63, 3.41], [-3.97, 5.47, 3.45], [-0.16, 7.61, 3.39], [-1.42, 5.42, 3.39], [-10.26, 7.66, 3.46], [-11.53, 5.44, 3.41], [-6.48, 6.98, 5.57], [-7.74, 4.79, 5.57], [-3.95, 6.93, 5.5], [-5.23, 4.77, 5.53], [-1.41, 6.89, 5.45], [-2.68, 4.71, 5.45], [-11.53, 6.9, 5.47], [-0.15, 4.7, 5.44], [-9.0, 6.96, 5.55], [-10.27, 4.74, 5.51], [-5.21, 6.27, 7.6], [-6.47, 8.5, 7.64], [-2.67, 6.16, 7.5], [-3.92, 8.39, 7.56], [-0.14, 6.13, 7.5], [-1.4, 8.3, 7.54], [-10.28, 6.21, 7.56], [-11.54, 8.34, 7.54], [-7.74, 6.3, 7.64], [-9.01, 8.46, 7.61], [-3.93, 5.52, 9.6], [-5.19, 7.85, 9.68], [-1.4, 5.41, 9.49], [-2.69, 7.55, 9.62], [-11.51, 5.34, 9.61], [-0.11, 7.46, 9.66], [-9.02, 5.65, 9.68], [-10.25, 7.68, 9.62], [-6.46, 5.77, 9.75], [-7.74, 7.95, 9.74], [-11.05, 6.56, 11.9], [-9.46, 8.73, 11.92], [-7.89, 6.52, 11.95], [-6.32, 8.71, 11.95], [-4.74, 6.52, 11.92], [-3.16, 8.75, 11.92], [-1.57, 6.65, 11.91], [0.01, 8.78, 11.92], [0.01, 6.56, 14.16], [-11.06, 8.74, 14.17], [-9.48, 6.54, 14.18], [-7.9, 8.72, 14.19], [-6.32, 6.53, 14.18], [-4.74, 8.72, 14.18], [-3.16, 6.55, 14.16], [-1.58, 8.73, 14.2], [-1.58, 6.56, 16.42], [0.0, 8.75, 16.42], [-11.06, 6.56, 16.43], [-9.48, 8.73, 16.44], [-7.9, 6.53, 16.45], [-6.32, 8.72, 16.45], [-4.74, 6.54, 16.44], [-3.16, 8.74, 16.44], [-1.55, 3.68, 10.82]], "top_of_the_easiest_route_A": [[-3.97, 3.23, 20.98], [-5.22, 1.21, 20.97], [-1.44, 2.96, 20.85], [-2.72, 0.88, 20.92], [-11.51, 3.06, 20.92], [-0.15, 0.77, 20.85], [-9.02, 3.4, 20.97], [-10.26, 1.04, 20.98], [-6.48, 3.5, 20.92], [-7.76, 1.31, 20.92], [-3.16, 2.19, 18.68], [-1.58, 4.4, 18.65], [-0.01, 2.21, 18.65], [-11.07, 4.38, 18.68], [-9.49, 2.15, 18.69], [-7.91, 4.32, 18.69], [-6.33, 2.13, 18.69], [-4.74, 4.34, 18.69], [-3.97, 7.61, 20.98], [-5.22, 5.59, 20.97], [-1.44, 7.33, 20.85], [-2.72, 5.25, 20.92], [-11.51, 7.44, 20.92], [-0.15, 5.14, 20.85], [-9.02, 7.78, 20.97], [-10.26, 5.42, 20.98], [-6.48, 7.88, 20.92], [-7.76, 5.69, 20.92], [-3.16, 6.56, 18.68], [-1.58, 8.78, 18.65], [-0.01, 6.59, 18.65], [-11.07, 8.76, 18.68], [-9.49, 6.53, 18.69], [-7.91, 8.7, 18.69], [-6.33, 6.51, 18.69], [-4.74, 8.72, 18.69], [-2.65, 1.74, 1.38], [-3.92, 4.0, 1.42], [-0.1, 1.7, 1.33], [-1.38, 3.89, 1.33], [-10.18, 1.8, 1.4], [-11.46, 3.92, 1.36], [-7.66, 1.89, 1.43], [-8.91, 4.05, 1.42], [-5.18, 1.86, 1.45], [-6.42, 4.08, 1.44], [-7.62, 3.3, 3.51], [-8.88, 1.1, 3.49], [-5.11, 3.3, 3.51], [-6.36, 1.12, 3.52], [-2.58, 3.24, 3.42], [-3.84, 1.08, 3.48], [-0.04, 3.22, 3.37], [-1.31, 1.02, 3.39], [-10.14, 3.26, 3.42], [-11.41, 1.04, 3.39], [-6.3, 2.57, 5.59], [-7.57, 0.38, 5.57], [-3.78, 2.55, 5.54], [-5.03, 0.38, 5.58], [-1.25, 2.5, 5.43], [-2.5, 0.33, 5.5], [-11.36, 2.49, 5.42], [0.02, 0.26, 5.41], [-8.85, 2.54, 5.55], [-10.11, 0.33, 5.52], [-4.97, 1.89, 7.65], [-6.23, 4.09, 7.64], [-2.42, 1.8, 7.55], [-3.7, 4.05, 7.58], [0.06, 1.65, 7.38], [-1.15, 3.93, 7.49], [-10.1, 1.76, 7.6], [-11.22, 3.98, 7.37], [-7.53, 1.86, 7.62], [-8.76, 4.0, 7.58], [-3.62, 1.25, 9.68], [-4.91, 3.56, 9.75], [-1.07, 0.91, 9.57], [-2.47, 3.34, 9.56], [-11.19, 0.76, 9.73], [0.5, 3.0, 9.22], [-8.69, 1.03, 9.63], [-9.82, 3.1, 9.69], [-6.19, 1.33, 9.74], [-7.41, 3.42, 9.68], [-11.09, 2.18, 11.93], [-9.53, 4.38, 11.92], [-7.95, 2.16, 11.93], [-6.38, 4.32, 11.96], [-4.8, 2.12, 11.95], [-3.26, 4.34, 11.97], [-1.72, 2.09, 11.99], [-0.03, 4.46, 11.99], [-0.04, 2.18, 14.17], [-11.1, 4.38, 14.17], [-9.53, 2.17, 14.16], [-7.94, 4.34, 14.18], [-6.37, 2.15, 14.19], [-4.79, 4.34, 14.19], [-3.22, 2.15, 14.2], [-1.62, 4.36, 14.17], [-1.61, 2.18, 16.43], [-0.02, 4.38, 16.42], [-11.08, 2.18, 16.43], [-9.5, 4.35, 16.44], [-7.93, 2.15, 16.44], [-6.35, 4.34, 16.45], [-4.77, 2.16, 16.45], [-3.19, 4.36, 16.44], [-2.65, 6.12, 1.38], [-3.92, 8.38, 1.42], [-0.1, 6.08, 1.33], [-1.38, 8.27, 1.34], [-10.18, 6.18, 1.4], [-11.46, 8.3, 1.36], [-7.66, 6.28, 1.41], [-8.91, 8.43, 1.43], [-5.18, 6.24, 1.45], [-6.42, 8.46, 1.44], [-7.61, 7.69, 3.5], [-8.86, 5.49, 3.45], [-5.1, 7.68, 3.51], [-6.36, 5.5, 3.51], [-2.57, 7.62, 3.44], [-3.84, 5.47, 3.47], [-0.04, 7.58, 3.38], [-1.31, 5.41, 3.39], [-10.14, 7.64, 3.45], [-11.41, 5.42, 3.39], [-6.29, 6.96, 5.58], [-7.55, 4.76, 5.56], [-3.77, 6.93, 5.54], [-5.03, 4.76, 5.57], [-1.24, 6.86, 5.46], [-2.51, 4.71, 5.48], [-11.35, 6.87, 5.48], [0.02, 4.68, 5.42], [-8.82, 6.93, 5.52], [-10.06, 4.73, 5.43], [-4.96, 6.27, 7.64], [-6.24, 8.47, 7.64], [-2.43, 6.17, 7.55], [-3.7, 8.43, 7.61], [0.1, 6.09, 7.53], [-1.17, 8.28, 7.51], [-10.03, 6.14, 7.54], [-11.31, 8.27, 7.57], [-7.51, 6.25, 7.61], [-8.8, 8.38, 7.58], [-3.62, 5.66, 9.7], [-4.91, 7.93, 9.74], [-1.14, 5.4, 9.57], [-2.38, 7.7, 9.62], [-11.17, 5.23, 9.65], [0.16, 7.4, 9.68], [-8.67, 5.43, 9.63], [-9.92, 7.46, 9.66], [-6.18, 5.72, 9.74], [-7.45, 7.78, 9.68], [-11.1, 6.59, 11.92], [-9.53, 8.76, 11.92], [-7.95, 6.53, 11.93], [-6.38, 8.7, 11.95], [-4.8, 6.5, 11.95], [-3.24, 8.69, 11.93], [-1.64, 6.53, 11.91], [-0.07, 8.74, 11.94], [-0.04, 6.57, 14.18], [-11.1, 8.75, 14.17], [-9.52, 6.55, 14.17], [-7.95, 8.73, 14.18], [-6.37, 6.52, 14.19], [-4.79, 8.71, 14.19], [-3.2, 6.54, 14.18], [-1.63, 8.73, 14.18], [-1.61, 6.56, 16.43], [-0.02, 8.76, 16.43], [-11.08, 6.56, 16.43], [-9.51, 8.73, 16.44], [-7.93, 6.53, 16.45], [-6.35, 8.72, 16.45], [-4.77, 6.54, 16.45], [-3.19, 8.74, 16.44], [-0.66, 3.11, 10.68]]}, "run_times": ["search for forms and paths on the learned potential PET-MAD, 18 runs (108 to 185 atoms): 1 to 2,448 s each on 8 vCPUs (AMD EPYC, AMD EPYC 9755, Intel Xeon).", "search for forms and paths on the learned potential PET-MAD (185 atoms): 6,541 s on 16 vCPUs (AMD EPYC 9755).", "force constants on the learned potential PET-MAD, from which DFT's optimiser starts, 14 runs (184 to 185 atoms): 76 to 496 s each on 8 vCPUs (AMD EPYC 9755).", "r²SCAN relaxations of forms, paths and saddles in the DFT code, 16 runs (184 to 185 atoms): 21 to 261 s each on one H100.", "r²SCAN single point, with a search for lower electronic states, in the DFT code, 19 runs (108 to 185 atoms): 37 to 64 s each on one H100.", "PBEsol stresses of the perfect crystal, for its lattice, in the DFT code (1 atoms): 4 s on 16 vCPUs (AMD EPYC).", "PBEsol single point, with a search for lower electronic states, in the DFT code, 9 runs (108 to 185 atoms): 23 to 37 s each on one H100.", "RPBE stresses of the perfect crystal, for its lattice, in the DFT code (1 atoms): 5 s on 16 vCPUs (AMD EPYC).", "RPBE single point, with a search for lower electronic states, in the DFT code, 9 runs (108 to 185 atoms): 26 to 35 s each on one H100.", "r²SCAN relaxations of forms, paths and saddles in the DFT code, 4 runs (108 to 109 atoms): 211 to 590 s each on 8 vCPUs (AMD EPYC, Intel Xeon).", "r²SCAN single point, with a search for lower electronic states, in the DFT code (108 atoms): 441 s on 16 vCPUs (AMD EPYC).", "PBEsol single point, with a search for lower electronic states, in the DFT code (108 atoms): 281 s on 16 vCPUs (AMD EPYC).", "RPBE single point, with a search for lower electronic states, in the DFT code (108 atoms): 298 s on 16 vCPUs (AMD EPYC)."]}